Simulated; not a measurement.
{"formula": "CsK2SrCl5", "space_group": "Immm", "property": "spin–orbit splittings at the band edges", "method": {"name": "r²SCAN with spin–orbit coupling", "program": "dft", "known_error": "In our tests on 11 semiconductors with no atom heavier than tellurium, r²SCAN's split-off energies were typically 5% under the measured ones (in Carrier and Wei, arXiv:cond-mat/0403409), while its gaps are usually too narrow, and its spin splittings have had only one test against measurement (Sakano et al., arXiv:1205.3005)."}, "notes": ["The bands, and so the gap, were made self-consistent with spin–orbit coupling, with no atom moved.", "The crystal has an inversion, which with time reversal keeps every level twofold, so no band's spins are split.", "Coordinates of k are in the reciprocal axes of the conventional cell.", "The remaining notes are on the crystal's structure and ground state.", "The gap of a halide in r²SCAN+rVV10 is typically 25 to 35% too narrow, by our tests."], "values": {"r²SCAN_gap_without_the_coupling_eV": 5.28, "r²SCAN_gap_with_the_coupling_eV": 5.28, "valence_top_at": "near k = (0.14, 0, 0.92)", "conduction_bottom_at": "Γ", "valence_spin_splitting_meV": 0, "valence_spin_splitting_coefficient_α_eV_Å": 0, "conduction_spin_splitting_meV": 0, "conduction_spin_splitting_coefficient_α_eV_Å": 0}, "structure": {"cell": {"a": 5.435, "b": 7.639, "c": 15.17}, "sites": [["Cs", "2a", 0, 0, 0], ["K", "4j", 0.5, 0, 0.2931], ["Sr", "2c", 0.5, 0.5, 0], ["Cl", "2d", 0.5, 0, 0.5], ["Cl", "8l", 0, 0.2504, 0.3622]], "relaxed_in": "r²SCAN+rVV10", "starting_structure": "a calculated one from the Alexandria database"}, "ground_state": {"method": "r²SCAN+rVV10", "program": "dft", "energy_above_hull_meV_per_atom": 74, "magnetic_order": "none"}, "notes_on_the_results": {"notes": ["Without the coupling, neither edge is a threefold level that lies clear of the other bands, so no split-off energy is given."]}, "run_times": {"this_property": ["r²SCAN single point, 2 runs (9 atoms): 5 s (36 k-points) and 17 s (135 k-points) on 4 vCPUs.", "r²SCAN single point with band energies, 2 runs (9 atoms, 36 k-points): 14 s (bands at 17 k-points) and 22 s (bands at 48 k-points) on 4 vCPUs (Intel Xeon).", "r²SCAN+SOC single point with band energies (9 atoms, 36 k-points, with a search for the band edges over many further k-points): 14 s on 16 vCPUs (Intel Xeon).", "Together these used 7.6 vCPU-minutes."]}}